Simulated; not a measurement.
{"formula": "BaErAgS3", "space_group": "C2/m", "property": "effective masses", "method": {"name": "r²SCAN without spin–orbit coupling or phonons, as the bare bands' conductivity masses, averaged over each edge's carriers at 300 K", "program": "Our DFT code and BoltzTraP2 26.3.1", "known_error": "We have no test with 4f electrons in the core, and in our tests against HSE06 with spin–orbit coupling, r²SCAN's mean masses were 8% off for the electrons of 12 semiconductors and 13% off for the holes of nine, which were mostly too light."}, "notes": ["A carrier's mass is the harmonic mean over directions.", "The distance to the next band is the least at one k-point, among the states within 0.1 eV of the edge.", "Real 4f levels, which are left out, can lie within the gap, and then take the place of a band edge.", "Coordinates of k are in the reciprocal axes of the conventional cell.", "The remaining notes are on the crystal's structure and ground state.", "Er is calculated as trivalent, with its 4f electrons held in the core, so their moment and levels are left out. Its PAW file is pslibrary's, regenerated with an added f projector that was set by agreement with VASP.", "r²SCAN puts Cu's and Ag's filled d levels too high, so such a compound's gap is typically 0.6 to 1.1 eV too narrow, and can close."], "structure": {"cell": {"a": 17.442, "b": 4.03, "c": 8.553, "beta": 102.87}, "sites": [["Ag", "4i", 0.0188, 0, 0.7104], ["Ba", "4i", 0.3642, 0, 0.9296], ["Er", "4i", 0.3363, 0, 0.4198], ["S", "2a", 0, 0, 0], ["S", "2d", 0, 0.5, 0.5], ["S", "4i", 0.1748, 0, 0.3707], ["S", "4i", 0.1763, 0, 0.7997]], "relaxed_in": "r²SCAN", "starting_structure": "a measured one from the Crystallography Open Database"}, "values": {"electron_mass_mₑ": 0.47, "electron_masses_by_direction_mₑ": {"along b": 0.34, "along c": 0.39, "normal to the bc plane": 1.1}, "electron_density_of_states_mass_mₑ": 0.51, "effective_density_of_conduction_states_at_300_K_per_cm3": 9.1e+18, "conduction_bottom_at": "zone-boundary point k = (1, 0, 0)", "distance_to_the_next_conduction_band_eV": 0.64, "hole_mass_mₑ": 0.75, "hole_masses_by_direction_mₑ": {"along b": 0.38, "along c": 0.76, "normal to the bc plane": 18}, "hole_density_of_states_mass_mₑ": 1.3, "effective_density_of_valence_states_at_300_K_per_cm3": 3.5e+19, "valence_top_at": "Γ", "distance_to_the_next_valence_band_eV": 0.5}, "ground_state": {"method": "r²SCAN", "program": "our DFT code", "energy_above_hull_meV_per_atom": 11, "magnetic_order_without_4f_moments": "none"}, "run_times": {"this_property": ["Our DFT code, r²SCAN single point with band energies, 5 runs (12 atoms, 36 k-points): from 7 s (bands at 58 k-points) to 16 s (bands at 320 k-points) on 16 vCPUs (AMD EPYC), summing to 64 s.", "BoltzTraP2, band interpolation and Boltzmann transport (12 atoms, 3 bands, 423 irreducible k-points): 6 s on 4 vCPUs (Intel Xeon).", "Together these used 17 vCPU-minutes."]}}